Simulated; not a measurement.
{"formula": "TiW5", "space_group": "Cmmm", "property": "electric field gradients and quadrupole couplings", "method": {"name": "r²SCAN", "program": "dft", "known_error": "In our tests on 74 crystals, 83 quadrupole couplings of various elements lay typically 10% from the measured ones, and within 25% four times in five, though small ones can be far off."}, "notes": ["The gradients are for atoms at rest. Vzz is the tensor's principal value of largest size. A coupling is the size of eQVzz/h, for the isotope's tabulated quadrupole moment Q (Stone, IAEA, INDC(NDS)-0833, 2021). A site's number counts its element's sites in the structure's order.", "Spin–orbit coupling is left out, which can move the gradients at and beside W. In our tests it moved some heavy elements' by next to nothing, and Bi's in Bi₂Se₃ by over half.", "We haven't compared a gradient at W1, W2 and W3 with measurement, so the known error doesn't cover it."], "caution": "Some of these results are doubtful; see the notes after them.", "structure": {"cell": {"a": 4.466, "b": 9.499, "c": 4.468}, "sites": [["Ti", "2a", 0, 0, 0], ["W", "2c", 0.5, 0, 0.5], ["W", "4i", 0, 0.3303, 0], ["W", "4j", 0, 0.1674, 0.5]], "relaxed_in": "r²SCAN", "starting_structure": "a guess, made by putting other elements into another crystal's structure, and relaxing or resizing it with learned potentials"}, "values": {"sites": {"Ti": {"Vzz_1e21_V_per_m2": 0.55, "asymmetry": 0.16, "Vzz_axis": "along a", "isotope": "49Ti", "quadrupole_coupling_size_MHz": 3.26, "highest_NQR_line_MHz": 0.697}, "W1": {"Vzz_1e21_V_per_m2": 4.62, "asymmetry": 0.52}, "W2": {"Vzz_1e21_V_per_m2": 5.56, "asymmetry": 0.99}, "W3": {"Vzz_1e21_V_per_m2": 5.51, "asymmetry": 0.94}}}, "ground_state": {"method": "r²SCAN", "program": "dft", "energy_above_hull_meV_per_atom": 0, "magnetic_order": "none"}, "notes_on_the_results": {"notes": ["At W1, W2 and W3, a coarser mesh of k-points may change the gradient by up to a quarter, or by 0.04 × 10²¹ V/m² where it is small.", "Where the asymmetry is near 1, Vzz's sign and axis say little.", "The remaining notes are on the crystal's structure and ground state.", "Learned potentials relaxed some other structures of this formula and put them higher, and DFT didn't calculate them, so one may still be lower."]}, "run_times": {"this_property": ["r²SCAN single point with electric field gradients (6 atoms, 3,888 k-points): 16 s on 16 vCPUs (AMD EPYC).", "r²SCAN single point with electric field gradients (6 atoms, 1,890 k-points): 20 s on 4 vCPUs (AMD EPYC).", "Together these used 5.6 vCPU-minutes."]}}